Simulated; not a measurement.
{"material": "amorphous SiO₂/largely crystalline HfO₂ with an oxide layer of 50% Al and 50% Ta, at 10.9×10¹⁴ cations/cm²", "family": "thinner and thicker dipole layers between amorphous silica and largely crystalline hafnia", "design": {"dopant": "Ta", "codopant": "Al", "share": 50, "cations": 12}, "added_cations_1e14_per_cm2": {"Al": 5.44, "Ta": 5.44}, "method": "Learned potentials made this structure. NEP89 quenched the two films, and PET-MAD relaxed them, and then, with every mass set to 25 u, melted the middle of the stack at 5000 K, held it at 3200 K for 4.5 ps, cooled it to 1400 K in 9 ps and then to 100 K, and relaxed it. r²SCAN at 500 eV (PAW, Γ point, dipole correction) then relaxed it for up to 12 steps, towards 0.12 eV/Å. Atoms tagged 0 stayed where the potentials put them, and those tagged 2 moved as one body. The undoped stacks' and crystalline oxides' values were calculated beforehand in the DFT code, with the same PAW files. A threshold shift is the vacuum step of a blank, which is the same stack with a layer of HfO₂, less this stack's. The blank's layer has as many cations as this one. What HSE06 adds to the blank is taken from a blank with eight. No cell was tested for whether bonds still join the silica to the hafnia.", "check_against_measurements": "At this dose the method failed its check. With La, Al and Y, mean shifts from the blank were 0.37 V off, where predicting no shift gives 0.29, though the three came out in the measured order. From the stack with no layer, which wasn't the check's zero, they were 0.20 V off. The measured values were interpolated or scaled from other doses, and the other elements and quantities are unchecked at this one. Measured with Al alone, in other stacks: +40 mV for each 10¹⁴/cm² (Suarez-Segovia et al., IEEE Electron Device Letters), and +0.12 V for 0.56 nm of its oxide (Zheng et al., IEEE Transactions on Electron Devices, 2022). Measured with Ta alone, in other stacks: about +0.1 V from a cap of unknown dose (Sato et al., VLSI Symposium 2008).", "limits": "There is no silicon channel, gate metal or fixed charge, and the layer was put at the interface by hand. The potentials have no explicit long-range electrostatics. PET-MAD's energies favour large dipoles more than r²SCAN's do, so it probably exaggerates differences between layers. The slab's free faces can set its gap. The melt's height is fixed by an assumed volume for each oxide, which the added thickness mostly repeats.", "note": "This is one small glass. Its step scatters from glass to glass by 0.6 to 1.2 V, depending on the layer, so only the mean of many is a prediction. A state's shares are as the DFT code divides it among the atoms, and another division would give other shares.", "zero_of_the_shifts": "The blank only adds HfO₂ to HfO₂, which should shift nothing, yet its vacuum step lies 0.41 ± 0.05 V from that of the stack with no layer, for an unknown cause. So the zero of these shifts is unsure by about that much, and those from the blank were mostly more negative than the measured ones.", "threshold_shift_of_all_cells_V": {"mean": 0.024, "standard_error": 0.073, "cells": 128, "mean_from_the_stack_with_no_layer": 0.434}, "r2SCAN": {"vacuum_step_hafnia_less_silica_eV": -2.651, "slab_gap_eV": 3.816, "highest_filled_state_shares": {"O": 0.97, "Si": 0.03, "Hf": 0.0, "Al": 0.0, "Ta": 0.0}, "lowest_empty_state_shares": {"O": 0.34, "Si": 0.01, "Hf": 0.02, "Al": 0.01, "Ta": 0.62}, "threshold_shift_V": 0.4, "largest_force_left_eV_per_angstrom": 0.097, "dopants": {"Al": {"effective_coordination_number": 3.89, "oxygen_bond_angstrom": 1.776, "share_of_its_oxygens_on_Si": 0.45, "share_of_its_oxygens_on_Hf": 0.25}, "Ta": {"effective_coordination_number": 4.96, "oxygen_bond_angstrom": 1.942, "share_of_its_oxygens_on_Si": 0.36, "share_of_its_oxygens_on_Hf": 0.24}}, "Si_O_Si_bridges": 40, "oxygens_on_one_Si": 16, "O_O_bonds": 0}, "structure_from_the_learned_potentials": {"cell_angstrom": [10.5, 10.5, 30.0], "elements": "O O O O O Si Si Si Si O Si Si O O O O O O O O Si Si O O Si Si O O O O Si O O Si Si O O Si O O Si Si Si Si O Si O O O O O O Si Si O O O Si O O O O O Si O O O O O Si O O Hf O Hf Hf Hf Hf O O O O O O O O O O O Hf O O O O O O O O O O O O O O Hf Hf Hf O O O O O Hf Hf Hf O O O O O Hf Hf Hf Hf Hf Hf O Hf O Hf Hf O O O O O Hf Hf O O Hf O O O Al Ta O O O O Ta O Ta Al O Ta O Ta O O O O O O Al O O O O O Al O O O Ta O Al O O Al", "tags": "011010011110010011100101011000111100001111111011100001110000000000111001221111211121211221222121121212211212212121211212122122221122111121222112111111111111111111111111111111111111", "positions_angstrom": [[1.5, 6.109, 8.468], [8.236, 1.064, 11.942], [9.395, 6.906, 12.51], [9.453, 1.032, 5.141], [9.122, 3.124, 17.092], [4.208, 8.184, 6.146], [9.647, 2.476, 5.936], [6.641, 4.962, 11.678], [9.728, 8.102, 11.501], [3.802, 9.663, 10.581], [8.312, 4.484, 9.292], [3.072, 6.487, 8.335], [7.533, 4.379, 7.837], [9.494, 3.028, 12.775], [8.498, 3.562, 5.522], [2.8, 2.696, 7.46], [2.428, 1.661, 9.808], [1.25, 2.209, 11.912], [6.833, 5.863, 12.976], [9.347, 2.106, 7.499], [7.524, 4.675, 6.251], [0.395, 2.346, 13.251], [7.769, 8.031, 7.58], [2.709, 4.104, 10.755], [6.704, 9.218, 7.61], [0.006, 6.586, 8.772], [2.603, 8.135, 13.391], [3.265, 4.152, 5.376], [8.193, 6.123, 5.866], [9.105, 8.671, 5.34], [2.613, 2.538, 11.159], [7.023, 3.435, 12.088], [9.004, 0.391, 9.63], [8.355, 2.654, 11.686], [9.963, 10.041, 5.652], [0.976, 9.902, 5.133], [5.645, 8.907, 6.425], [2.952, 1.328, 8.325], [6.343, 0.283, 10.504], [3.84, 2.215, 12.227], [1.431, 6.354, 16.446], [5.904, 8.642, 14.004], [7.924, 10.476, 10.794], [3.654, 5.376, 11.099], [0.949, 3.452, 14.262], [2.338, 2.895, 5.904], [8.357, 8.982, 11.223], [3.499, 6.518, 9.938], [7.518, 5.405, 10.363], [3.351, 7.867, 7.499], [0.69, 3.065, 5.771], [9.98, 10.101, 7.275], [4.397, 5.188, 6.014], [5.036, 10.184, 9.701], [5.784, 8.984, 8.912], [0.442, 0.853, 13.932], [5.934, 4.643, 5.811], [2.359, 10.478, 5.748], [3.961, 5.355, 7.582], [3.424, 9.337, 5.326], [2.252, 0.192, 7.38], [2.692, 1.472, 5.153], [4.458, 0.77, 8.588], [8.807, 7.499, 6.473], [10.143, 7.243, 7.336], [4.354, 6.725, 5.399], [10.316, 7.565, 10.057], [9.709, 5.203, 8.974], [8.622, 3.089, 10.114], [9.003, 0.622, 8.056], [7.481, 0.161, 7.626], [0.319, 9.067, 12.269], [3.89, 5.062, 24.438], [5.04, 3.312, 24.863], [8.091, 8.636, 20.711], [5.4, 3.533, 19.437], [0.204, 6.915, 19.357], [0.014, 10.392, 19.475], [10.29, 3.321, 24.867], [5.364, 10.094, 17.439], [9.294, 5.43, 18.499], [1.46, 3.316, 21.313], [2.598, 3.319, 24.814], [9.156, 3.312, 20.181], [5.361, 5.063, 23.049], [8.712, 1.011, 18.844], [6.659, 6.865, 21.184], [5.36, 8.564, 23.046], [10.287, 10.32, 24.862], [5.302, 10.168, 19.373], [7.845, 10.319, 24.812], [7.887, 8.568, 22.855], [5.361, 1.566, 23.044], [1.35, 6.247, 14.763], [2.595, 10.316, 24.809], [6.68, 10.262, 21.134], [0.778, 1.778, 19.462], [2.639, 1.571, 22.854], [1.349, 10.366, 21.21], [2.638, 8.57, 22.85], [3.352, 1.57, 15.419], [5.037, 10.315, 24.859], [5.035, 6.813, 24.862], [3.008, 0.642, 18.529], [5.673, 6.859, 19.492], [1.226, 10.321, 23.336], [2.462, 1.564, 20.631], [7.888, 5.067, 22.857], [10.286, 6.817, 24.863], [6.956, 4.84, 16.37], [7.844, 6.821, 24.812], [4.213, 8.241, 19.616], [6.479, 3.315, 23.337], [7.87, 1.553, 20.635], [1.229, 3.321, 23.338], [3.762, 3.084, 20.424], [9.358, 8.653, 18.922], [7.89, 1.57, 22.856], [6.145, 1.622, 19.427], [7.847, 3.318, 24.814], [2.557, 4.901, 20.755], [3.888, 8.564, 24.435], [9.138, 8.568, 24.44], [8.196, 4.982, 20.58], [6.475, 6.815, 23.338], [9.141, 5.067, 24.441], [2.594, 6.82, 24.805], [3.893, 1.565, 24.438], [1.686, 6.811, 21.125], [0.088, 3.517, 18.357], [6.476, 10.316, 23.337], [0.11, 8.57, 23.05], [3.862, 10.492, 20.839], [6.761, 3.41, 21.165], [2.108, 9.81, 15.63], [6.726, 8.58, 19.209], [9.142, 1.57, 24.441], [2.692, 8.771, 20.788], [0.111, 1.574, 23.051], [2.639, 5.065, 22.852], [1.224, 6.819, 23.334], [1.292, 8.673, 19.411], [6.727, 1.915, 16.504], [0.11, 5.069, 23.048], [3.638, 9.073, 12.198], [9.457, 8.842, 16.739], [5.603, 2.553, 14.328], [3.39, 5.862, 12.641], [9.092, 5.57, 14.989], [7.405, 8.177, 14.266], [3.449, 6.478, 14.467], [0.324, 10.349, 17.401], [1.207, 9.569, 13.925], [8.191, 6.654, 13.733], [8.168, 10.343, 16.49], [2.1, 0.782, 16.891], [8.366, 7.358, 16.788], [5.613, 3.698, 15.908], [4.395, 4.876, 15.016], [0.518, 7.408, 17.276], [6.752, 5.118, 19.146], [1.285, 2.414, 17.057], [1.275, 5.106, 19.209], [5.668, 10.261, 14.602], [8.322, 1.591, 17.219], [5.309, 8.764, 12.537], [9.262, 6.797, 20.797], [4.878, 7.639, 14.816], [0.645, 4.916, 16.66], [4.75, 3.496, 17.558], [8.535, 5.546, 16.781], [2.996, 10.473, 13.154], [3.005, 6.603, 16.49], [4.292, 5.452, 19.899], [4.283, 1.29, 13.861], [10.259, 8.801, 15.052], [6.37, 0.187, 16.209], [9.177, 10.342, 21.007], [5.16, 4.874, 11.087], [0.198, 4.837, 14.876]]}, "structure_after_r2SCAN": {"cell_angstrom": [10.5, 10.5, 30.0], "elements": "O O O O O Si Si Si Si O Si Si O O O O O O O O Si Si O O Si Si O O O O Si O O Si Si O O Si O O Si Si Si Si O Si O O O O O O Si Si O O O Si O O O O O Si O O O O O Si O O Hf O Hf Hf Hf Hf O O O O O O O O O O O Hf O O O O O O O O O O O O O O Hf Hf Hf O O O O O Hf Hf Hf O O O O O Hf Hf Hf Hf Hf Hf O Hf O Hf Hf O O O O O Hf Hf O O Hf O O O Al Ta O O O O Ta O Ta Al O Ta O Ta O O O O O O Al O O O O O Al O O O Ta O Al O O Al", "tags": "011010011110010011100101011000111100001111111011100001110000000000111001221111211121211221222121121212211212212121211212122122221122111121222112111111111111111111111111111111111111", "positions_angstrom": [[1.5, 6.109, 8.468], [8.184, 1.124, 11.93], [9.352, 7.048, 12.43], [9.453, 1.032, 5.141], [8.922, 3.524, 16.811], [4.208, 8.184, 6.146], [9.647, 2.476, 5.936], [6.498, 4.988, 11.617], [9.674, 8.223, 11.393], [3.694, 9.714, 10.441], [8.267, 4.534, 9.292], [3.072, 6.487, 8.335], [7.533, 4.379, 7.837], [9.26, 3.193, 12.823], [8.498, 3.562, 5.522], [2.8, 2.696, 7.46], [2.36, 1.727, 9.771], [0.97, 2.484, 11.707], [6.752, 5.911, 12.893], [9.347, 2.106, 7.499], [7.524, 4.675, 6.251], [0.261, 2.659, 13.13], [7.769, 8.031, 7.58], [2.512, 4.312, 10.631], [6.704, 9.218, 7.61], [0.014, 6.617, 8.77], [2.441, 8.391, 13.279], [3.265, 4.152, 5.376], [8.193, 6.123, 5.866], [9.105, 8.671, 5.34], [2.386, 2.746, 11.011], [6.841, 3.439, 11.978], [8.986, 0.452, 9.638], [8.229, 2.718, 11.662], [9.963, 10.041, 5.652], [0.976, 9.902, 5.133], [5.645, 8.907, 6.425], [2.952, 1.328, 8.325], [6.282, 0.338, 10.507], [3.585, 2.483, 12.111], [1.222, 6.716, 16.28], [5.744, 8.866, 13.858], [7.87, 10.546, 10.765], [3.518, 5.51, 11.067], [0.857, 3.846, 14.021], [2.338, 2.895, 5.904], [8.262, 9.027, 11.135], [3.507, 6.644, 9.906], [7.361, 5.422, 10.303], [3.351, 7.867, 7.499], [0.69, 3.065, 5.771], [9.98, 10.101, 7.275], [4.397, 5.188, 6.014], [5.016, 10.185, 9.67], [5.804, 8.987, 8.93], [0.404, 1.188, 13.85], [5.934, 4.643, 5.811], [2.359, 10.478, 5.748], [3.961, 5.355, 7.582], [3.424, 9.337, 5.326], [2.252, 0.192, 7.38], [2.692, 1.472, 5.153], [4.458, 0.77, 8.588], [8.807, 7.499, 6.473], [10.143, 7.243, 7.336], [4.354, 6.725, 5.399], [10.34, 7.664, 10.009], [9.662, 5.285, 9.057], [8.589, 3.15, 10.122], [9.003, 0.622, 8.056], [7.481, 0.161, 7.626], [0.203, 9.293, 12.12], [3.552, 5.553, 24.127], [4.702, 3.802, 24.552], [7.757, 9.11, 20.402], [5.104, 4.02, 19.156], [-0.088, 7.363, 19.113], [-0.293, 10.84, 19.195], [9.952, 3.812, 24.556], [5.068, 10.573, 17.145], [9.026, 5.832, 18.258], [1.146, 3.803, 21.007], [2.26, 3.81, 24.503], [8.839, 3.749, 19.918], [5.023, 5.554, 22.738], [8.428, 1.448, 18.558], [6.313, 7.362, 20.862], [5.022, 9.055, 22.736], [9.949, 10.811, 24.551], [4.967, 10.659, 19.078], [7.507, 10.809, 24.501], [7.549, 9.059, 22.544], [5.023, 2.057, 22.733], [1.151, 6.621, 14.606], [2.258, 10.807, 24.498], [6.349, 10.728, 20.834], [0.501, 2.214, 19.178], [2.302, 2.062, 22.543], [1.03, 10.839, 20.915], [2.3, 9.061, 22.539], [3.152, 1.851, 15.209], [4.7, 10.806, 24.548], [4.697, 7.304, 24.551], [2.763, 1.032, 18.286], [5.37, 7.345, 19.139], [0.888, 10.812, 23.025], [2.168, 2.037, 20.357], [7.551, 5.558, 22.546], [9.948, 7.308, 24.552], [6.713, 5.203, 16.124], [7.506, 7.312, 24.502], [3.914, 8.726, 19.345], [6.141, 3.806, 23.026], [7.566, 2.026, 20.326], [0.891, 3.812, 23.028], [3.443, 3.562, 20.104], [9.06, 9.096, 18.646], [7.552, 2.061, 22.545], [5.846, 2.099, 19.154], [7.51, 3.809, 24.503], [2.274, 5.372, 20.457], [3.55, 9.055, 24.124], [8.8, 9.059, 24.129], [7.891, 5.444, 20.266], [6.137, 7.306, 23.027], [8.804, 5.558, 24.13], [2.256, 7.311, 24.494], [3.556, 2.055, 24.127], [1.366, 7.286, 20.833], [-0.131, 3.924, 18.076], [6.139, 10.807, 23.026], [-0.228, 9.061, 22.739], [3.552, 10.972, 20.596], [6.444, 3.908, 20.865], [1.926, 10.054, 15.48], [6.417, 9.068, 18.886], [8.804, 2.061, 24.13], [2.387, 9.256, 20.488], [-0.226, 2.064, 22.74], [2.301, 5.556, 22.541], [0.886, 7.31, 23.023], [0.984, 9.134, 19.13], [6.529, 2.291, 16.251], [-0.228, 5.56, 22.737], [3.479, 9.238, 12.062], [9.202, 9.211, 16.481], [5.387, 2.832, 14.111], [3.185, 6.11, 12.542], [8.931, 5.881, 14.852], [7.248, 8.387, 14.053], [3.252, 6.807, 14.335], [0.051, 10.751, 17.124], [1.054, 9.865, 13.753], [8.043, 6.864, 13.552], [7.941, 10.722, 16.215], [1.868, 1.126, 16.631], [8.103, 7.734, 16.563], [5.404, 4.023, 15.659], [4.152, 5.174, 14.833], [0.264, 7.778, 17.045], [6.461, 5.605, 18.826], [1.058, 2.76, 16.789], [1.001, 5.572, 18.935], [5.516, 10.525, 14.36], [8.13, 1.984, 16.91], [5.133, 8.873, 12.401], [8.933, 7.262, 20.518], [4.724, 7.924, 14.746], [0.485, 5.257, 16.461], [4.502, 3.853, 17.288], [8.267, 5.928, 16.562], [2.85, 10.691, 12.951], [2.799, 6.939, 16.358], [4.015, 5.926, 19.619], [4.102, 1.542, 13.667], [10.045, 9.145, 14.824], [6.162, 0.569, 15.95], [8.856, 10.804, 20.724], [4.979, 4.906, 11.15], [0.039, 5.182, 14.68]]}, "run_times": ["melt and quench of 2 cells with the learned potential PET-MAD, 64 runs (180 atoms): 3,320 to 6,117 s each on 4 vCPUs (AMD EPYC, Intel Xeon).", "r²SCAN relaxation, 128 runs (180 atoms): 128 to 906 s each on 16 vCPUs (AMD EPYC, Intel Xeon).", "HSE06 single point, 4 runs (180 atoms): 454 to 671 s each on 16 vCPUs (AMD EPYC)."]}